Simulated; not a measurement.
{"formula": "Ti2CoRh", "space_group": "P4/mmm", "property": "magnetic ground state among collinear orders", "method": {"name": "r²SCAN", "program": "dft", "known_error": "On metals of V to Ni other than oxides and halides in our tests, it told rightly whether a magnet has a net moment or is an antiferromagnet in 82 of 96, made strong magnets' net moments 14% too large on average, and gave moments to 13 of 22 that have no magnetic order. Its competing phases and elements may have used any of our builds. Put on one zero, their energies agreed within 0.13 meV per atom in nine of ten, but about one magnetic run in fifty ended in another state."}, "notes": ["The moments are spins alone, and a site's is that within a sphere whose radius is about 0.4 of its atom's shortest bond.", "The polarisation is averaged over about 0.1 eV.", "Moments that are too large can reverse the polarisation's sign, as they do in iron.", "r²SCAN puts the magnetic metals Cr, Fe and Co too low in energy beside many of their compounds, so one that has been made can seem unstable, most of all where that element is among its competing phases.", "In our tests r²SCAN made most magnetic metals' net moments too large, a few by over half. A weak moment can be several times too large, and even a large one may not be real."], "caution": "Some of these results are doubtful; see the notes after them.", "values": {"magnetic_order": "ferromagnetic", "kind_of_order_is_decided_in_this_method": true, "net_moment_μB_per_formula_unit": 1.6, "magnetisation_T": 0.33, "site_moments_μB": {"Co": 1.59, "Rh": 0.2}, "spin_polarisation_at_fermi_level_percent": 44, "list_of_orders": [{"order": "parallel spins", "energy_meV_per_magnetic_atom": 0}, {"order": "spins opposed in none of the Co–Co pairs at 3.04 Å and 1/4 at 4.31 Å", "energy_meV_per_magnetic_atom": 20}, {"order": "spins opposed in none of the Co–Co pairs at 3.04 Å and all at 4.31 Å", "energy_meV_per_magnetic_atom": 25}, {"order": "spins opposed in half of the Co–Co pairs at 3.04 Å and all at 4.31 Å", "energy_meV_per_magnetic_atom": 34}, {"order": "spins opposed in all of the Co–Co pairs at 3.04 Å and half at 4.31 Å", "energy_meV_per_magnetic_atom": 58}]}, "structure": {"cell": {"a": 4.31, "c": 3.05}, "sites": [["Ti", "2e", 0, 0.5, 0.5], ["Co", "1a", 0, 0, 0], ["Rh", "1c", 0.5, 0.5, 0]], "relaxed_in": "r²SCAN", "starting_structure": "a calculated one from the Alexandria database"}, "ground_state": {"method": "r²SCAN", "program": "dft", "energy_above_hull_meV_per_atom": 14}, "notes_on_the_results": {"notes": ["By their coarse meshes of k-points, the list's energies can be several meV off.", "This is the lowest state found from 11 collinear starts. The list's distances and energies, per Co, are from rougher runs with fewer k-points, on the structure relaxed from parallel spins. With the two compared states relaxed and with the full k-points, the best other state (spins opposed in none of the pairs at 3.04 Å and all at 4.31 Å) lies 22 meV per Co higher. The list leaves out further states, from +35 up."]}}